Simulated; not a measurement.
{"formula": "MgZn2Te3", "space_group": "Cc", "property": "effective masses", "method": {"name": "r²SCAN+rVV10 without spin–orbit coupling or phonons, as the bare bands' conductivity masses, averaged over each edge's carriers at 300 K", "program": "The DFT code and BoltzTraP2 26.3.1", "known_error": "In our tests against HSE06 with spin–orbit coupling, r²SCAN's mean masses were 8% off for the electrons of 12 semiconductors and 13% off for the holes of nine, which were mostly too light."}, "notes": ["A carrier's mass is the harmonic mean over directions.", "The distance to the next band is the least at one k-point, among the states within 0.1 eV of the edge.", "Spin–orbit coupling on its heavy atoms can change the masses markedly.", "The remaining notes are on the crystal's structure and ground state.", "The gap in r²SCAN+rVV10 is typically 20 to 30% too narrow, by our tests.", "With spin–orbit coupling a gap in r²SCAN+rVV10 is usually too narrow, so it needn't be nearer the real one than the gap without."], "values": {"electron_mass_mₑ": 0.16, "electron_masses_by_direction_mₑ": {"at 8° from [101]": 0.15, "across that direction": 0.16}, "electron_density_of_states_mass_mₑ": 0.15, "effective_density_of_conduction_states_at_300_K_per_cm3": 1.5e+18, "conduction_bottom_at": "Γ", "distance_to_the_next_conduction_band_eV": 0.36, "hole_mass_mₑ": 0.62, "hole_masses_by_direction_mₑ": {"at 4° from the normal to the ab plane": 0.48, "along b": 0.71, "at 4° from a": 0.76}, "hole_density_of_states_mass_mₑ": 1.4, "effective_density_of_valence_states_at_300_K_per_cm3": 4.3e+19, "valence_top_at": "Γ", "distance_to_the_next_valence_band_eV": 0.0}, "structure": {"cell": {"a": 7.594, "b": 13.187, "c": 7.57, "beta": 109.24}, "sites": [["Mg", "4a", 0, 0.0854, 0], ["Zn", "4a", 0.0005, 0.2537, 0.4993], ["Zn", "4a", 0.0011, 0.417, -0.0005], ["Te", "4a", 0.3681, 0.4094, 0.1139], ["Te", "4a", 0.3702, 0.2424, 0.6284], ["Te", "4a", 0.3875, 0.082, 0.1295]], "relaxed_in": "r²SCAN+rVV10", "starting_structure": "a calculated one from the Alexandria database"}, "ground_state": {"method": "r²SCAN+rVV10", "program": "dft", "energy_above_hull_meV_per_atom": 15, "magnetic_order": "none"}, "run_times": {"this_property": ["r²SCAN+rVV10 single point with band energies, 6 runs (12 atoms, 3×3×3 k-mesh): from 14 s (bands at 53 k-points) to 39 s (bands at 286 k-points) on 16 vCPUs (AMD EPYC), summing to 2.7 min.", "BoltzTraP2, band interpolation and Boltzmann transport (12 atoms, 6 bands, 752 irreducible k-points): 28 s on 4 vCPUs (AMD EPYC).", "Together these used 45 vCPU-minutes."]}}